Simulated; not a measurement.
{"formula": "CrMnRuSb", "space_group": "F-43m", "property": "magnetic moments under pressure", "method": {"name": "r²SCAN, from cells of slightly less and more volume with the shape and atoms relaxed, at 0 K", "program": "dft", "known_error": "In our tests of r²SCAN on three strongly magnetic metals, the net moment's fall with pressure was within 12% of the measured one in two of them, but three times too small in YFe₂, and in 29 crystals whose d ln m/d ln V was 1 or more, another meta-GGA found no magnetic order in half, and typically differed by a factor of two in the rest."}, "notes": ["r²SCAN can give V, Cr or Mn moments that are too large, or that the real metal lacks, and may then make it far too soft. In one test, on ten metals in which a third or more of the atoms were of those elements and had at least 1 μB, three bulk moduli were 24 to 43% below the measured ones, and the rest within 18%.", "The values leave out spin–orbit coupling.", "The remaining notes are on the crystal's structure and ground state.", "r²SCAN puts the magnetic metals Cr, Fe and Co too low in energy beside many of their compounds, so one that has been made can seem unstable, most of all where that element is among its competing phases.", "r²SCAN can give a metal moments that are too large, or that the real one lacks, and can choose the wrong order."], "caution": "Some of these results are doubtful; see the notes after them.", "values": {"log_moment_slope_with_log_volume": 1.34, "hydrostatic_bulk_modulus_GPa": 122}, "structure": {"cell": {"a": 6.257}, "sites": [["Cr", "4a", 0, 0, 0], ["Mn", "4c", 0.25, 0.25, 0.25], ["Ru", "4b", 0.5, 0.5, 0.5], ["Sb", "4d", 0.75, 0.75, 0.75]], "relaxed_in": "r²SCAN", "starting_structure": "a calculated one from the Open Quantum Materials Database"}, "ground_state": {"method": "r²SCAN", "program": "dft", "energy_above_hull_meV_per_atom": 84, "magnetic_order": "ferrimagnetic"}, "notes_on_the_results": {"notes": ["With 2% less and more volume (steps of 0.02 in ln V), and the shape and atoms relaxed, in the same magnetic order, the pressure changes by +2.51 and −2.37 GPa, which is a bulk modulus of 122 GPa.", "The integral of the spin density's size, which is 2.00 μB per atom, changes by −2.84% when squeezed and by +2.51% when stretched, so d ln m/d ln V is 1.34. The net moment changes by +0.062 and −0.040 μB per formula unit.", "Its elastic constants didn't settle whether the structure is mechanically stable, and these results are for it with its symmetry kept."]}, "run_times": {"this_property": ["r²SCAN relaxation in a fixed cell, 3 runs (4 atoms, 15×15×15 k-mesh, spin-polarised, 1 step): 8 to 17 s each on 16 vCPUs (Intel Xeon), summing to 35 s."]}}